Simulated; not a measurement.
{"formula": "K4NiF6", "space_group": "R-3c", "property": "magnetic ground state among collinear orders", "method": {"name": "r²SCAN+U (U = 2.4 eV on Ni)", "program": "dft", "known_error": "On oxides and halides with a U in our tests, it told rightly whether a magnet has a net moment or is an antiferromagnet in 158 of 184, missed measured ordered moments by 0.3 μB on average, and gave an order to 10 of 11 that really have none. Its competing phases and elements may have used any of our builds. Put on one zero, their energies agreed within 0.13 meV per atom in nine of ten, but about one magnetic run in fifty ended in another state."}, "notes": ["The moments are spins alone, and a site's is that within a sphere whose radius is about 0.4 of its atom's shortest bond.", "This is the lowest state found from seven collinear starts.", "In our tests on five chlorides and bromides, the gap in r²SCAN with a U was up to 1.5 eV too narrow. We have tested no fluoride, whose gap may be several eV too narrow."], "caution": "Some of these results are doubtful; see the notes after them.", "values": {"magnetic_order": "ferromagnetic", "kind_of_order_is_decided_in_this_method": false, "net_moment_μB_per_formula_unit": 2.0, "magnetisation_T": 0.13, "site_moments_μB": {"Ni": 1.75, "F": 0.03}}, "structure": {"cell": {"a": 9.967, "c": 12.504}, "sites": [["K", "6a", 0, 0, 0.25], ["K", "18e", 0.3664, 0, 0.25], ["Ni", "6b", 0, 0, 0], ["F", "36f", 0.0234, 0.177, 0.4058]], "relaxed_in": "r²SCAN+U (U = 2.4 eV on Ni)", "starting_structure": "a calculated one from the Alexandria database"}, "ground_state": {"method": "r²SCAN+U", "program": "dft", "energy_above_hull_meV_per_atom": 11}, "notes_on_the_results": {"notes": ["The lowest orders that were compared lie within 1 meV per magnetic atom of each other, so in this method the crystal would order only below about 10 K, if at all, unless other pairs of spins couple more strongly.", "The magnetic order is undecided, since the lowest states are too close to rank with confidence. One of them has opposed spins and no net moment, and the values are for another."]}}